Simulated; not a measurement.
{"formula": "BaH2TeO2F4", "space_group": "Pmn2_1", "property": "elastic stiffness", "method": {"name": "r²SCAN, from the stresses under strains of about 1% with the atoms relaxed, at 0 K", "program": "dft", "known_error": "In our tests of r²SCAN on semiconductors and insulators without moments, the bulk modulus was typically 6% from the measured one (167 crystals), and the shear modulus 4%, mostly too high (57)."}, "notes": ["The constants are the independent ones, in Voigt's notation, with x along a and y in the plane of a and b.", "The first three moduli are a polycrystal's, as Hill's means of Reuss's and Voigt's bounds, and they give the sound speeds and the Debye temperature. The hydrostatic bulk modulus is a single crystal's, in the limit of zero pressure. The minimum conductivity is Cahill's estimate of what vibrations alone would carry in the same solid fully disordered, at high temperature, and isn't the crystal's.", "An elastically stable crystal can still have unstable vibrations.", "The values leave out spin–orbit coupling.", "The remaining notes are on the crystal's structure and ground state.", "The gap in r²SCAN is typically 20 to 30% too narrow, by our tests.", "With spin–orbit coupling a gap in r²SCAN is usually too narrow, so it needn't be nearer the real one than the gap without."], "caution": "The crystal's structure or ground state is in some doubt; see the notes after the results.", "values": {"bulk_modulus_GPa": 38.5, "shear_modulus_GPa": 16.3, "young_modulus_GPa": 42.8, "poisson_ratio": 0.31, "elastically_stable": true, "elastic_constants_GPa": {"C11": 71.7, "C12": 16.9, "C13": 20.1, "C22": 76.4, "C23": 28.4, "C33": 68.0, "C44": 8.7, "C55": 16.5, "C66": 12.9}, "density_g_per_cm3": 4.56, "hydrostatic_bulk_modulus_GPa": 38.4, "bulk_modulus_bounds_GPa": [38.4, 38.5], "shear_modulus_bounds_GPa": [14.9, 17.7], "universal_anisotropy_index": 0.92, "bulk_over_shear_modulus": 2.36, "young_moduli_along_x_y_z_GPa": [64.6, 63.4, 54.6], "linear_compressibilities_along_x_y_z_per_TPa": [9.71, 7.74, 8.6], "longitudinal_sound_speed_km_per_s": 3.63, "transverse_sound_speed_km_per_s": 1.89, "mean_sound_speed_km_per_s": 2.11, "debye_temperature_K": 263, "minimum_lattice_thermal_conductivity_W_per_m_K": 0.72}, "structure": {"cell": {"a": 8.236, "b": 7.057, "c": 4.697}, "sites": [["Ba", "2a", 0, -0.1439, 0], ["H", "4b", 0.2075, 0.4564, -0.0607], ["Te", "2a", 0, 0.3604, 0.3103], ["O", "4b", 0.1695, 0.5139, 0.1167], ["F", "2a", 0, 0.2376, -0.0657], ["F", "2a", 0, 0.6922, 0.5092], ["F", "4b", 0.1699, 0.1314, 0.3455]], "relaxed_in": "r²SCAN", "starting_structure": "a calculated one from the Open Quantum Materials Database"}, "ground_state": {"method": "r²SCAN", "program": "dft", "energy_above_hull_meV_per_atom": 38, "magnetic_order": "none"}, "notes_on_the_results": {"notes": ["The remaining notes are on the crystal's structure and ground state.", "The crystal's relaxation moved far from the starting structure."]}, "run_times": {"this_property": ["r²SCAN relaxation in a fixed cell for the elastic constants, 7 runs (20 atoms, 72 k-points): from 21 s (8 steps) to 37 s (9 steps) on 16 vCPUs (AMD EPYC), summing to 3.2 min."]}}